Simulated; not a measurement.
{"formula": "ThCu2In", "space_group": "P6_3/mmc", "property": "Bader charges", "method": {"name": "r²SCAN, with Bader's analysis of the density", "program": "our DFT code", "known_error": "In our tests on over 100 crystals, our DFT code's and VASP's mean charges of an element differed by 0.01 e in the median, and by about 0.3 e at most, in perchlorates, where our DFT code's match a calculation with all the electrons."}, "notes": ["A Bader charge is not an oxidation state: in a salt it's usually smaller, and in an alloy it also counts how the atoms share the space.", "Our own script averages the atoms' charges, and gives any maximum of the density on a bond between two like atoms of a non-metal or metalloid to those atoms.", "Electrons between the atoms, as in an electride, count as an atom's unless the density has a maximum there.", "The values leave out spin–orbit coupling."], "caution": "The crystal's structure or ground state is in some doubt; see the notes after the results.", "values": {"mean_charges_e": {"Th": 1.61, "Cu": -0.66, "In": -0.29}, "mean_basin_volumes_Å3": {"Th": 23.0, "Cu": 16.8, "In": 23.1}}, "structure": {"cell": {"a": 4.62, "c": 8.62}, "sites": [["Th", "2c", "1/3", "2/3", 0.25], ["Cu", "4f", "1/3", "2/3", 0.5979], ["In", "2a", 0, 0, 0]], "relaxed_in": "r²SCAN", "starting_structure": "a calculated one from the Open Quantum Materials Database"}, "ground_state": {"method": "r²SCAN", "program": "our DFT code", "energy_above_hull_meV_per_atom": 12, "magnetic_order": "none"}, "notes_on_the_results": {"notes": ["The remaining notes are on the crystal's structure and ground state.", "Learned potentials relaxed some other structures of this formula and put them higher, and DFT didn't calculate them, so one may still be lower."]}, "run_times": {"this_property": ["Our DFT code, r²SCAN single point with Bader charges (8 atoms, 726 k-points): 39 s on 4 vCPUs (Intel Xeon)."]}}